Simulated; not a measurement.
{"formula": "AsSe2", "space_group": "C2", "property": "vacancy", "of": {"defect": "As vacancy", "site": ["As", "4c", 0.1322, 0, 0.4403], "ends_as": "Se on As's site beside a vacancy of Se", "charge": 0}, "method": {"name": "r²SCAN+rVV10 supercell, relaxed in a fixed cell", "program": "dft", "known_error": "In 25 pure metals the vacancy's energy was 0.3 eV from the measured one on average and up to 1.1 eV off, and five vacancies other than O's in compounds with a gap were 0.2 to 1.1 eV too low; no alloy or metallic compound was checked, and of magnetic compounds only two oxides, whose O vacancies were 0.3 and 0.9 eV too high."}, "notes": ["It is in a supercell of 60 atoms that repeats every 11.9 Å.", "In the compound the chemical potential of As is at most its element's, and wherever it is lower, the vacancy costs less by as much.", "This functional tends to spread holes that may really be localised, with a distortion and a deep level, and no starting structure was made to localise a single one.", "Only the neutral defect was calculated, though in a crystal with a gap a charged one may cost less.", "An element's sites are numbered in the order in which the structure lists them.", "The remaining notes are on the crystal's structure and ground state.", "The gap in r²SCAN+rVV10 is typically 20 to 30% too narrow, by our tests."], "structure": {"cell": {"a": 15.449, "b": 4.167, "c": 11.925, "beta": 124.1}, "sites": [["As", "4c", 0.1322, 0, 0.4403], ["As", "4c", 0.1841, 0.9133, 0.059], ["Se", "4c", 0.0333, 0.2789, 0.932], ["Se", "4c", 0.0916, 0.3678, 0.5662], ["Se", "4c", 0.168, 0.7924, 0.8515], ["Se", "4c", 0.2039, 0.3793, 0.3512]], "relaxed_in": "r²SCAN+rVV10", "starting_structure": "a calculated one from the Alexandria database"}, "values": {"formation_energy_with_its_atom_put_in_its_element_eV": 1.47, "the_same_with_no_atom_moved_eV": 2.95, "element_as": "grey As (space group R-3m)", "change_of_net_moment_muB": null}, "ground_state": {"method": "r²SCAN+rVV10", "program": "dft", "energy_above_hull_meV_per_atom": 15, "magnetic_order": "none"}, "notes_on_the_results": {"notes": ["Of the sites that DFT relaxed, the cheapest is As1.", "Relaxing moves the nearest atoms: 3 Se by between 2.18 Å inwards and 0.11 Å outwards. One Se atom moves into the empty site and leaves its own, so the defect is an antisite beside a vacancy of Se. The distances that shorten by 0.4 Å or more, to under 3.6 Å, are 1 Se–Se from 3.41 to 2.32 Å, 1 Se–Se from 3.82 to 2.41 Å, 1 As–Se from 3.26 to 2.60 Å, 1 Se–Se from 4.17 to 3.43 Å, 1 Se–Se from 5.62 to 3.45 Å and 1 As–Se from 4.35 to 3.59 Å.", "It has no moment in this cell, where both spins share an odd number of electrons equally, though a lone vacancy would have at least one unpaired. The crystal's gap in r²SCAN+rVV10 is 1.28 eV, and the vacancy leaves 1.0 holes in the valence band or near it.", "A learned potential (PET-OMat) gave DFT its first guesses. It also pushed the atoms around this vacancy to look for other minima, and the lowest that it reached in that way led DFT to a higher form. 12 further starting structures for DFT had a new bond between two of the vacancy's anions, or one anion moved into the empty site. Those gave no clearly lower form. Also relaxed: As2 from a starting structure with an anion in the empty site, 0.01 eV higher (its largest move is Se's 2.10 Å, its shortest new contact is Se–Se at 2.37 Å and its highest filled level lies about 0.4 eV above the valence band); As1 from a pushed guess, 0.08 eV higher (its largest move is Se's 2.20 Å, its shortest new contact is Se–Se at 2.37 Å and its highest filled level lies about 0.4 eV above the valence band); As2 from a starting structure with bonded anions, 0.17 eV higher (its largest move is Se's 1.30 Å and its shortest new contact is Se–Se at 2.35 Å); As1 from a starting structure with bonded anions, 0.23 eV higher; As2 from a starting structure with an anion in the empty site, 0.35 eV higher; As1 from a starting structure with an anion in the empty site, 0.40 eV higher; As2 from the undistorted crystal, 0.77 eV higher; As1 from the undistorted crystal, 0.83 eV higher; As2 from its first guess, 0.83 eV higher."]}, "run_times": {"this_property": ["The learned potential PET-OMat, relaxations of a supercell with a vacancy (59 atoms, 2 defect positions): 2.6 min on 16 vCPUs (AMD EPYC).", "r²SCAN+rVV10 relaxation in a fixed cell, 28 runs (4 k-points): from 52 s (59 atoms, 8 steps) to 1.9 min (59 atoms, spin-polarised, 8 steps) on 16 vCPUs (AMD EPYC), summing to 34 min.", "r²SCAN+rVV10 single point, 34 runs (59 atoms): from 30 s (4 k-points, spin-polarised) to 88 s (12 k-points, spin-polarised) on 16 vCPUs, summing to 24 min.", "r²SCAN+rVV10 single point, 6 runs: from 8 s (12 atoms, 20 k-points) to 2.0 min (59 atoms, 4 k-points) on 4 vCPUs, summing to 7.8 min.", "r²SCAN+rVV10 single point (59 atoms, 4 k-points, spin-polarised): 40 s on 16 vCPUs (AMD EPYC).", "r²SCAN+rVV10 relaxation in a fixed cell, 2 runs (59 atoms, 4 k-points): 7.5 min (10 steps) and 9.8 min (12 steps) on 4 vCPUs (Intel Xeon).", "r²SCAN+rVV10 relaxation in a fixed cell (59 atoms, 4 k-points, spin-polarised, 2 steps): 34 s on 16 vCPUs (AMD EPYC).", "Together these used 18 vCPU-hours.", "Its runs, timed or not, include those on the perfect crystal, but not any shared ones behind its element's energy."]}}